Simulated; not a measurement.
{"formula": "Y2Fe3", "space_group": "Cmce", "property": "Bader charges", "method": {"name": "r²SCAN, with Bader's analysis of the density", "program": "our DFT code", "known_error": "In our tests on over 100 crystals, our DFT code's and VASP's mean charges of an element differed by 0.01 e in the median, and by about 0.3 e at most, in perchlorates, where our DFT code's match a calculation with all the electrons."}, "notes": ["Sites are numbered by element in the order of the structure's list, and are given only where an element's atoms differ by 0.05 e or more.", "A Bader charge is not an oxidation state: in a salt it's usually smaller, and in an alloy it also counts how the atoms share the space.", "Our own script averages the atoms' charges, and gives any maximum of the density on a bond between two like atoms of a non-metal or metalloid to those atoms.", "Electrons between the atoms, as in an electride, count as an atom's unless the density has a maximum there.", "The remaining notes are on the crystal's structure and ground state.", "r²SCAN puts the magnetic metals Cr, Fe and Co too low in energy beside many of their compounds, so one that has been made can seem unstable, most of all where that element is among its competing phases.", "r²SCAN can give a metal moments that are too large, or that the real one lacks, and can choose the wrong order."], "values": {"mean_charges_e": {"Y": 1.42, "Fe": -0.95}, "charges_of_unlike_sites_e": {"Fe1": -0.85, "Fe2": -1.0}, "mean_basin_volumes_Å3": {"Y": 17.1, "Fe": 20.4}}, "structure": {"cell": {"a": 4.958, "b": 9.961, "c": 7.711}, "sites": [["Y", "8f", 0, 0.1549, 0.4044], ["Fe", "4a", 0, 0, 0], ["Fe", "8e", 0.25, 0.4137, 0.25]], "relaxed_in": "r²SCAN", "starting_structure": "a calculated one from the Open Quantum Materials Database"}, "ground_state": {"method": "r²SCAN", "program": "our DFT code", "energy_above_hull_meV_per_atom": 110, "magnetic_order": "antiferromagnetic"}, "run_times": {"this_property": ["Our DFT code, r²SCAN single point with Bader charges (20 atoms, 240 k-points, spin-polarised): 94 s on 16 vCPUs (AMD EPYC)."]}}